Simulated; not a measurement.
{"formula": "TiFe12", "space_group": "I4/mmm", "property": "relaxed structure and formation energy", "method": {"name": "r²SCAN", "program": "dft", "known_error": "On magnetic metals in our tests, it missed measured formation enthalpies by 0.08 eV per atom and volumes by 2% on average. Its competing phases and elements may have used any of our builds. Put on one zero, their energies agreed within 0.13 meV per atom in nine of ten, but about one magnetic run in fifty ended in another state."}, "notes": ["A learned potential took the relaxation's first steps, and DFT finished it. No distortion of lower symmetry was looked for, except any that an order of spins or orbitals brings, so the crystal may be unstable against one.", "The hull is built from a list of measured and predicted phases of these elements, in the same method. Most of those were relaxed by a learned potential and then loosely by DFT, which in a few left the potential's cell as it was.", "In our tests the cohesive energies of 22 transition metals missed by 0.4 eV per atom on average, and a compound carries its elements' errors in proportion.", "The states at the Fermi level are averaged over about 0.1 eV.", "A label such as Fe1 counts that element's sites, in the structure's order.", "The formation energy is relative to ω-Ti (lower in r²SCAN than its usual form) and ferromagnetic bcc Fe.", "Our list of phases has no other structure of this formula, so none was compared.", "r²SCAN puts the magnetic metals Cr, Fe and Co too low in energy beside many of their compounds, so one that has been made can seem unstable, most of all where that element is among its competing phases. In our tests, the formation energies of CoSb, Co₂P, Zr₂Co, HfCo₂, FeGe, FeSi and Cr₃Si lay about 0.1 to 0.2 eV per atom above measured ones, but those of Pt's alloys with Cr or Fe (CrPt₃, FePt, FePt₃ and Fe₃Pt) lay about as far below.", "r²SCAN can give a metal moments that are too large, or that the real one lacks, and can choose the wrong order."], "structure": {"cell": {"a": 8.321, "c": 4.727}, "sites": [["Ti", "2a", 0, 0, 0], ["Fe", "8f", 0.25, 0.25, 0.25], ["Fe", "8i", 0.3557, 0, 0], ["Fe", "8j", 0.2868, 0.5, 0]], "relaxed_in": "r²SCAN", "before_relaxation": {"source": "a guess, made by putting other elements into a structure that a learned potential had relaxed, and scaling its cell", "space_group": "I4/mmm", "cell": {"a": 8.168, "c": 4.534}, "sites": [["Ti", "2a", 0, 0, 0], ["Fe", "8f", 0.25, 0.25, 0.25], ["Fe", "8i", 0.3631, 0, 0], ["Fe", "8j", 0.2773, 0.5, 0]]}}, "values": {"formation_energy_eV_per_atom": 0.06, "energy_above_hull_meV_per_atom": 111, "cohesive_energy_eV_per_atom": 4.61, "band_gap_eV": 0.0, "states_at_fermi_level_per_eV_per_atom": 0.52, "unenhanced_sommerfeld_coefficient_mJ_per_K2_per_mol_of_atoms": 1.22, "density_g_per_cm3": 7.28, "volume_Å3_per_atom": 12.59, "magnetic_order": "ferrimagnetic", "kind_of_order_is_decided_in_this_method": true, "net_moment_μB_per_formula_unit": 29.98, "dimensions_of_bonding": 3, "is_polar": false, "nearest_neighbours_Å": {"Fe–Fe": 2.36, "Ti–Fe": 2.96}, "neighbours": {"Ti": "20 Fe (12 at 2.96 and 8 at 3.17 Å)", "Fe1": "10 Fe (2 at 2.36, 4 at 2.41 and 4 at 2.55 Å) and 2 Ti at 3.17 Å [icosahedron]", "Fe2": "13 Fe at 2.40 to 2.91 Å and 1 Ti at 2.96 Å", "Fe3": "10 Fe at 2.41 to 2.67 Å and 2 Ti at 2.96 Å [distorted icosahedron]"}, "lowest_mixture_of_other_formulas": [{"formula": "Fe", "share_of_atoms": 0.769}, {"formula": "TiFe2", "space_group": "Fd-3m", "share_of_atoms": 0.231, "formation_energy_eV_per_atom": -0.218, "structure_is_by_analogy": true}], "energy_above_that_mixture_meV_per_atom": 111}, "notes_on_the_results": {"notes": ["The TiFe₂ in the mixture lies 7 meV per atom below a measured form, which is in space group P6_3/mmc (COD 1539904)."]}, "run_times": {"relaxation_and_ground_state": ["The learned potential PET-OMat, first guess at the structure, which DFT may not use (13 atoms): 9 s on 4 vCPUs (AMD EPYC).", "r²SCAN single point, 2 runs (13 atoms, spin-polarised): 31 s (81 k-points) and 54 s (180 k-points, light settings) on 4 vCPUs (AMD EPYC).", "r²SCAN relaxation, 3 runs (13 atoms, spin-polarised): from 17 s (256 k-points, 7 steps) to 47 s (256 k-points, 14 steps) on 16 vCPUs (AMD EPYC), summing to 83 s.", "r²SCAN single point, 35 runs (13 atoms, light settings): from 10 s (180 k-points) to 2.9 min (180 k-points, spin-polarised) on 4 vCPUs, summing to 29 min.", "r²SCAN single point, 40 runs (spin-polarised): from 7 s to 71 s (both of those: 13 atoms, 180 k-points, light settings) on 16 vCPUs, summing to 13 min.", "r²SCAN single point with band energies (13 atoms, 648 k-points, bands at 145 k-points, spin-polarised): 28 s on 16 vCPUs (AMD EPYC).", "Together these used 6.0 vCPU-hours."]}}